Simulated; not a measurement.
{"formula": "PaSbTe", "space_group": "P4/nmm", "property": "relaxed structure and formation energy", "method": {"name": "r²SCAN+rVV10", "program": "dft", "known_error": "On compounds of Pa to Cm in our tests, with or without rVV10, it missed over 50 measured formation enthalpies by 0.07 to 0.08 eV per atom and 147 volumes by 2.2% on average. Its competing phases and elements may have used any of our builds. Put on one zero, their energies agreed within 0.13 meV per atom in nine of ten, but about one magnetic run in fifty ended in another state."}, "notes": ["A learned potential took the relaxation's first steps, and DFT finished it. No distortion of lower symmetry was looked for, except any that an order of spins or orbitals brings, so the crystal may be unstable against one.", "The values with spin–orbit coupling rest on a further run, with no atom moved and the spins started along c. All the others leave it out. With Pa to Cm we haven't tested the coupling's effect on the formation energy against measurement, and it can differ much between functionals and between programs.", "The hull is built from a list of measured and predicted phases of these elements, in the same method. Most of those were relaxed by a learned potential and then loosely by DFT, which in a few left the potential's cell as it was.", "In our tests the cohesive energies of Th to Cm missed by up to 1 eV per atom.", "The states at the Fermi level are averaged over about 0.1 eV.", "Our list of phases has no other structure of this formula, so none was compared.", "Few compounds of Pa have been made, so a missing competing phase is likelier than usual.", "A partly filled 5f shell has several states in r²SCAN, and a calculation can end in one that is up to 0.1 eV per atom above the lowest, with another gap and another ranking of the magnetic orders. In our tests, r²SCAN's volumes for metals with moments on uranium, plutonium or americium ran from 6% too small to 15% too large.", "Protactinium has no stable isotope, so this crystal is radioactive.", "DFT can miss strong correlation in the 5f bands of protactinium, so the real states at the Fermi level may be quite different.", "r²SCAN+rVV10 can give a metal moments that are too large, or that the real one lacks, and can choose the wrong order."], "caution": "Some of these results are doubtful; see the notes after them.", "values": {"formation_energy_eV_per_atom": -0.868, "energy_above_hull_meV_per_atom": 0, "cohesive_energy_eV_per_atom": 4.92, "band_gap_eV": 0.0, "states_at_fermi_level_per_eV_per_atom": 0.41, "unenhanced_sommerfeld_coefficient_mJ_per_K2_per_mol_of_atoms": 0.96, "density_g_per_cm3": 9.32, "volume_Å3_per_atom": 28.52, "magnetic_order": "antiferromagnetic", "kind_of_order_is_decided_in_this_method": true, "net_moment_μB_per_formula_unit": 0.0, "formation_energy_with_spin_orbit_eV_per_atom": -0.864, "band_gap_with_spin_orbit_eV": 0.0, "states_at_fermi_level_with_spin_orbit_per_eV_per_atom": 0.49, "dimensions_of_bonding": 3, "is_polar": false, "nearest_neighbours_Å": {"Sb–Sb": 3.07, "Pa–Te": 3.22}, "neighbours": {"Pa": "5 Te (4 at 3.22 and 1 at 3.30 Å) and 4 Sb at 3.24 Å", "Sb": "4 Sb at 3.07 Å and 4 Pa at 3.24 Å", "Te": "5 Pa (4 at 3.22 and 1 at 3.30 Å) [TePa₅ square pyramid]"}, "lowest_mixture_of_other_formulas": [{"formula": "PaSb2", "space_group": "P4/nmm", "share_of_atoms": 0.5, "formation_energy_eV_per_atom": -0.632, "structure_is_from": "the Materials Project"}, {"formula": "PaTe2", "space_group": "Immm", "share_of_atoms": 0.5, "formation_energy_eV_per_atom": -1.044, "structure_is_by_analogy": true}], "energy_above_that_mixture_meV_per_atom": -30}, "structure": {"origin_choice": 2, "cell": {"a": 4.346, "c": 9.059}, "sites": [["Pa", "2c", 0.25, 0.25, 0.2656], ["Sb", "2a", 0.75, 0.25, 0], ["Te", "2c", 0.25, 0.25, 0.6297]], "relaxed_in": "r²SCAN+rVV10", "before_relaxation": {"source": "a guess, made by putting other elements into another crystal's structure, and relaxing or resizing it with learned potentials", "space_group": "P4/nmm", "origin_choice": 2, "cell": {"a": 4.397, "c": 9.045}, "sites": [["Pa", "2c", 0.25, 0.25, 0.2665], ["Sb", "2a", 0.75, 0.25, 0], ["Te", "2c", 0.25, 0.25, 0.631]]}}, "notes_on_the_results": {"notes": ["Through its 5 Te, Pa shares edges with 8 Pa, and corners with 4 Pa (Pa–Te–Pa 146°). That count leaves out Sb.", "The formation energy is relative to tetragonal Pa, rhombohedral Sb and trigonal Te.", "The relaxed crystal is itself among the listed phases, one built by analogy with a form of USbTe.", "The moments on protactinium are the spins alone, without the orbital moment, which opposes the spin and is usually as large or larger. The real moments on protactinium, and their order, may be quite different, and in many such metals they vanish.", "In its magnetic order, a distortion strains the crystal by up to 2.3%, which is averaged out in the structure that is given."]}, "run_times": {"relaxation_and_ground_state": ["The learned potential PET-MAD, first guess at the structure, which DFT may not use (6 atoms): 8 s on 4 vCPUs (AMD EPYC).", "r²SCAN+rVV10 single point, 7 runs (spin-polarised): from 47 s (6 atoms, 64 k-points) to 2.3 min (6 atoms, 512 k-points) on 4 vCPUs (Intel Xeon), summing to 9.4 min.", "r²SCAN+rVV10 relaxation, 3 runs (6 atoms, spin-polarised): from 78 s (216 k-points, 6 steps) to 2.1 min (512 k-points, 5 steps) on 16 vCPUs (Intel Xeon), summing to 4.9 min.", "r²SCAN+rVV10 single point, 2 runs (light settings): 10 s (6 atoms, 192 k-points) and 23 s (12 atoms, 98 k-points, spin-polarised) on 4 vCPUs (Intel Xeon).", "r²SCAN+rVV10 single point, 7 runs (12 atoms, spin-polarised): from 11 s (96 k-points, light settings) to 31 s (252 k-points) on 16 vCPUs, summing to 2.4 min.", "r²SCAN+rVV10 relaxation, 5 runs (12 atoms, spin-polarised): from 22 s (280 k-points, 5 steps) to 2.5 min (252 k-points, 4 steps) on 16 vCPUs, summing to 5.9 min.", "r²SCAN+rVV10 single point with band energies (12 atoms, 252 k-points, bands at 206 k-points, spin-polarised): 72 s on 16 vCPUs (Intel Xeon).", "r²SCAN+rVV10 single point with density of states (12 atoms, 72 k-points, 576-point k-mesh for the density of states, spin-polarised): 46 s on 16 vCPUs (Intel Xeon).", "r²SCAN+rVV10+SOC single point with density of states (12 atoms, 72 k-points, 576-point k-mesh for the density of states): 1.9 min on 16 vCPUs (Intel Xeon).", "Together these used 5.2 vCPU-hours."]}}